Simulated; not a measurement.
{"formula": "NbNi7Pt4", "space_group": "P-1", "property": "plasma frequency and Fermi velocity", "method": {"name": "r²SCAN", "program": "The DFT code and BoltzTraP2 26.3.1", "known_error": "In our tests on 28 metals, its plasma frequencies missed the measured ones by 13% in the median and were mostly too high, most of all in the magnets Fe and FeSn, at 1.7 and 2.6 times the measured."}, "notes": ["BoltzTraP2 interpolated the bands from 5776 irreducible k-points. The sums over the Fermi surface are at 300 K, without spin–orbit coupling. The plasma frequency is Drude's, unscreened. All electrons are taken to have one mean free path λ, which isn't calculated. Correlations that make electrons heavier are left out.", "These are the figures of the magnetic order that is given, and can change much with that order.", "The remaining notes are on the crystal's structure and ground state.", "r²SCAN can give a metal moments that are too large, or that the real one lacks, and can choose the wrong order."], "values": {"plasma_frequency_eV": 3.69, "rms_fermi_velocity_1e5_m_per_s": 2.81, "resistivity_times_mean_free_path_1e-16_ohm_m2": 12.1, "lowest_plasma_frequency_eV": 3.23, "highest_plasma_frequency_eV": 4.01, "resistivity_times_mean_free_path_along_best_axis_1e-16_ohm_m2": 10.5, "resistivity_times_mean_free_path_along_worst_axis_1e-16_ohm_m2": 14.6, "spin_polarisation_of_current_percent": 19}, "structure": {"cell": {"a": 5.234, "b": 5.833, "c": 5.885, "alpha": 73.23, "beta": 78.5, "gamma": 63.95}, "sites": [["Nb", "1a", 0, 0, 0], ["Ni", "1d", 0.5, 0, 0], ["Ni", "2i", 0.0934, 0.1619, 0.3273], ["Ni", "2i", 0.258, 0.4974, 0.0017], ["Ni", "2i", 0.3363, 0.675, 0.32], ["Pt", "2i", 0.1593, 0.3467, 0.6821], ["Pt", "2i", 0.4138, 0.8224, 0.6688]], "relaxed_in": "r²SCAN", "starting_structure": "a calculated one from the Alexandria database"}, "ground_state": {"method": "r²SCAN", "program": "dft", "energy_above_hull_meV_per_atom": 84, "magnetic_order": "ferromagnetic"}, "notes_on_the_results": {"notes": ["The plasma frequency is 4.01 eV at 15° from [1−11], 3.80 at 9° from [110] and 3.23 at 22° from [1−1−1], with a root mean square of 3.69.", "The resistivity times λ is 10.5 × 10⁻¹⁶ Ω m² at 16° from [1−11], 11.7 at 5° from [110] and 14.6 at 19° from [1−1−1], with a harmonic mean of 12.1.", "The mean plasma frequency is 2.85 eV for the majority spin and 2.36 eV for the minority spin, which add in squares. In these sums the two spins have 0.20 and 0.64 states per eV and atom, with root-mean-square velocities of 4.43 and 2.06 × 10⁵ m/s. With one relaxation time, the current's spin polarisation is 19%, in favour of the majority spin."]}, "run_times": {"this_property": ["r²SCAN single point with band energies, 28 runs (12 atoms, 648 k-points, spin-polarised): from 1.7 min (bands at 361 k-points) to 4.2 min (bands at 347 k-points) on 16 vCPUs (Intel Xeon), summing to 71 min.", "BoltzTraP2, band interpolation and Boltzmann transport, 3 runs (12 atoms): from 4 s (19 bands, 253 irreducible k-points) to 15 s (20 bands, 2,082 irreducible k-points) on 4 vCPUs (AMD EPYC), summing to 25 s.", "BoltzTraP2, band interpolation and Boltzmann transport (12 atoms, 20 bands, 5,776 irreducible k-points): 74 s on 32 vCPUs (AMD EPYC).", "Together these used 20 vCPU-hours."]}}